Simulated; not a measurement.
{"defect": "a dangling bond on O, backed by one Si", "passivant": "OH", "place": "3.7 Å into the amorphous SiO₂ from interface 1, Si(001) under SiO₂", "stack": "SiO₂ on Si(001)", "series": ["one dangling bond's passivants (at H141, a dangling bond on O, backed by one Si) in a stack of SiO₂ on Si(001), by the passivant", "OH on the dangling bonds in a stack of SiO₂ on Si(001)"], "model": "The clean cell has 258 atoms and is 12.2 × 12.2 Å in the plane. It repeats 18 Å of Si and 12 Å of amorphous SiO₂, with no vacuum. In the plane the Si has r²SCAN's lattice constant (a = 5.444 Å). The film is one small, fully bonded network of about 2.3 g/cm³, which stands in for the glass. The channel's atoms with one, two and three bonds to O number 2, 6 and 2 at interface 1, and 4, 5 and 2 at interface 2. The cell is one of 48 networks that were annealed by switching bonds under a model of springs, with six H atoms on chosen sorts of site. The learned potential PET-MAD relaxed the lowest, and r²SCAN chose among eight for a low energy, a clean gap, a small field in the channel and a usual density. The cell was aged until 47 anneals and pushes with PET-MAD proposed nothing that r²SCAN put 0.01 eV lower. r²SCAN then relaxed its atoms and its period. A real interface has many local structures, and this is only one.", "method": "Plane-wave PAW DFT in our DFT code, with waves that fade out about a cutoff of 510 eV and end at 561, the one k-point (¼, ¼, ¼) and 0.01 eV of Gaussian smearing. The meta-GGA r²SCAN and the screened hybrid HSE06 each relaxed all the atoms, at a fixed lattice. The learned potential PET-MAD, which knows no charge, relaxed 10 starts of the bare defect and 48 with the passivant, and proposed their forms. Rough neutral single points, and then the relaxed states' orbitals, suggested which charges could be stable with the Fermi level between about -1.6 and 2.7 eV on HSE06's scale below. No charge past ±4 was tried, nor past ±2 in a cell that differs from the clean one only by an O atom or an added H. r²SCAN relaxed the likeliest forms, and any that were built by rule, with the charge 0 or −1 when bare and 0 with the passivant. In each charge that the passivated one held, it also relaxed any new form among the lowest two that another learned potential found from those forms and 32 or more distortions. For the passivated defect that search had two rounds, whose starts and forms are counted together, repeats included. The second had more and other distortions, and handed up to twice as many forms to r²SCAN. For the bare neutral, HSE06 also had three starts with the O pushed 0.45 Å aside. HSE06 relaxed the lowest of them, and further starts. Each charge's lowest state was then solved again with a free spin and a search for lower electronic states. A charge counts only if it stays at the defect, and its periodic images are removed by this study's own solution of Komsa and Pasquarello's model for layered dielectrics. The single points are only of the charges that HSE06 holds. So small a cell can't show a shallow level. A layer's band edges are calculated apart, in the same functional on a k-mesh, and lined up by the potential at its inner atoms. They are the bulk material's, and lack a thin layer's confinement, though a monolayer's are those of the lone sheet. A crystal's have r²SCAN's shift from spin–orbit coupling, which nothing else has, and a glass's lie in the tails of its bands. No energy has vibrations or temperature.", "known_errors": "Against 10 measured activation energies of H₂'s reaction with dangling bonds and of the H's loss, with zero-point terms, HSE06 was 0.35 eV off on average (16% of their size). That missed our marks, but beat predicting no change between like cases. The others' mean misses were: HISS 0.36 eV (17%), r²SCAN 0.39 eV (18%). At the Si and Ge of a channel, its barriers counted from H₂ in the gas were on average 0.33 eV too low (21%), and its energies to free an H atom 0.48 eV too high (18%). Some of the measured barriers count from H₂ dissolved in the oxide, which could move that first error by 0.1 eV (6%) either way. Those are all in Si, SiGe, SiC or SiO₂, and no other material's, passivant's or step's energy was checked. r²SCAN's anharmonic X–H stretches were on average 2.6% from 12 measured ones, some of them on free surfaces. That failed our check, as it did no better between like cases than predicting no change. Against 10 measured levels of dangling bonds at Si and SiC under SiO₂, HSE06 was 0.58 eV off on average (28% of the gap). That failed our check, as it did no better between like cases than predicting no change. On Si its +1/0 levels were on average 0.31 eV too low (28%), and its 0/−1 levels 0.13 eV too high (12%). On SiC those of a C adatom over a second-layer C, which may not be the measured centre, were 2.01 eV too high (62%). Against 46 measured levels of main-group defects in bulk crystals, placed in the middle of such stacks' channels, HSE06 gave a value for 43, and was 0.13 eV off on average (7% of the gap). That missed our marks, but beat predicting no change between like cases. Against 24 measured levels of transition metals placed likewise, HSE06 was 0.18 eV off on average (13% of the gap). That passed our check. Against 9 measured levels in insulators, which are less surely assigned, HSE06 gave a value for 7, and was 0.54 eV off on average (8% of the insulator's calculated gap), mostly too low. That missed our marks, but beat predicting no change between like cases. Against 36 measured valence offsets at insulators, HSE06 was 0.73 eV off on average (36% of their size), mostly too low. That missed our marks, but beat predicting no change between like cases. HSE06's isotropic hyperfine couplings were a median of 22% from 9 measured ones. That missed our marks, but beat predicting no change between like cases. This stack's HSE06 barrier for holes from Si into amorphous SiO₂, as a mean over its interfaces, is 0.74 eV (17%) under the median of 4 laboratories' measurements. This stack's HSE06 barrier for electrons from the valence edge of Si into amorphous SiO₂, as a mean over its interfaces, is 0.49 eV (12%) under the median of 2 laboratories' measurements. A 4×4 k-mesh moved r²SCAN's formation energies of seven defects by up to 0.03 eV (about 1%) in a stack on Si that is 12 Å wide, and a Si vacancy's by 0.18 eV (about 5%) in one of 11 Å. The search for forms had one round unless the method says two, and it can miss a lower one, above all in a glass. After one round, a harder search put some charge over 0.1 eV lower in r²SCAN in 18 of 70 random defects, by 0.55 eV on average (19% of those formation energies) and up to 1.3. After two, a third round did so in 8 of 50 others, by 0.47 eV on average (23% of those formation energies) and up to 1.0. A state with fewer than two unpaired electrons had our DFT code's light search for lower electronic states, and its standard one lowered none of 180 such states. In 139 defects, VASP's r²SCAN levels on the same structures differed by 0.02 eV on average (0.8% of the first layer's HSE06 gap). In 73 cases drawn at random, a wider search from another seed found a passivated form over 0.1 eV lower in r²SCAN for 21, by up to 3.44 eV (74% of its binding energy). In 69 cases, VASP's r²SCAN binding energy on the same structures differed by 0.03 eV on average (0.5%).", "notes": ["The stack was built round an H atom at this site, so a larger passivant may have less room than one that was there as the insulator grew.", "In each charge the search preferred forms in which the passivant stays as a cap on that atom. One with other bonds can be lower.", "Bare: The defect may have further levels in its own layer's wider gap, since a charge whose orbital lies in the bands of Si can't be kept on it here.", "Bare: At a level outside the gap of Si, one of the two charges would in time give its carrier to those bands. It stays at the defect here, since this thin cell's gap is wider or its own atoms hold it.", "With the passivant: No other charge was run, as no form had an orbital at the defect that could take one in that range. This cell can't show a shallow level.", "With the passivant: The defect may have further levels in its own layer's wider gap, since a charge whose orbital lies in the bands of Si can't be kept on it here.", "Bare: In a separate study, in a cell of twice the area, charge 0 didn't stay at the defect or gave no result, so it may be bound only by the small cell."], "conventions": "Edges, levels and orbitals count from each functional's own valence edge of Si, where that layer comes nearest to the bare defect. A built-in field makes that edge vary with depth, which moves any energy that changes the charge. A binding energy is what it takes to remove the passivant, and a reaction energy is negative where passivation gives energy off. An energy at an edge or at mid-gap has the Fermi level there in Si, and each defect in its lowest held charge. Atoms keep their numbers in the clean stack, added ones follow those, and z runs across the layers. Each near atom is at its periodic image nearest the defect, so a bond may cross the cell's edge. An IAO charge is an atom's charge in our DFT code's intrinsic atomic orbitals.", "band_edges_eV": {"HSE06": {"Si": {"valence": 0.0, "conduction": 1.13}, "amorphous SiO₂": {"valence": -3.67, "conduction": 3.81}}, "HISS": {"Si": {"valence": 0.0, "conduction": 1.41}, "amorphous SiO₂": {"valence": -4.17, "conduction": 4.38}}, "TASK": {"Si": {"valence": 0.0, "conduction": 1.0}, "amorphous SiO₂": {"valence": -3.46, "conduction": 5.04}}, "r²SCAN": {"Si": {"valence": 0.0, "conduction": 0.76}, "amorphous SiO₂": {"valence": -3.08, "conduction": 3.29}}, "G₀W₀ from HSE06, in the bulk crystal, on HSE06's scale, with no like correction to the defect's levels": {"known_error": "G₀W₀'s edges aren't shown to be better than the hybrids'. It has no vertex terms or vibrations, its gap of Si is 1.41 eV, or 26% over the 1.12 measured at room temperature, and a start from r²SCAN made seven crystals' gaps 6 to 15% narrower.", "Si": {"valence": -0.55, "conduction": 0.86}}}, "binding_energy_eV": {"against a free OH radical": {"with both in charge 0": {"HSE06": 2.14, "HISS": 1.99}, "at the valence edge": {"HSE06": 1.35, "HISS": 1.45, "r²SCAN": 1.08}, "at mid-gap": {"HSE06": 0.78, "HISS": 0.75, "r²SCAN": 0.7}, "at the conduction edge": {"HSE06": 0.22, "HISS": 0.05, "r²SCAN": 0.32}}}, "reaction_energy_at_mid-gap_eV": {"exchanging atoms with O₂ molecules and H₂ molecules": {"HSE06": -0.4, "HISS": -0.52, "r²SCAN": -0.25}, "from H₂O, giving off 1/2 H₂": {"HSE06": 2.22, "HISS": 2.24, "r²SCAN": 2.23}}, "effect on the gap of Si": {"bare, it has the charge −1 across the gap, as a fixed charge or an ionised acceptor; with the passivant, it is neutral across the gap": ["HSE06", "HISS", "r²SCAN"]}, "lowest_held_charges_as_the_Fermi_level_rises_through_that_gap": {"bare": {"HSE06": ["−1"], "HISS": ["−1"], "TASK": ["−1"], "r²SCAN": ["−1"]}, "passivated": {"HSE06": ["0"], "HISS": ["0"], "r²SCAN": ["0"]}}, "charge_transition_levels_eV": {"bare": {"0/−1": {"HSE06": -0.79, "HISS": -0.53, "TASK": -0.93}}, "passivated": "No deep level was found."}, "agreement_of_the_functionals": {"spread_of_the_binding_energy_at_mid-gap": "0.08 eV, or 10% of HSE06's binding energy", "all_give_the_reaction_with_the_elements_one_sign": true, "all_give_one_effect_on_the_gap": true}, "bare_at_mid-gap_in_HSE06": [{"charge": "−1", "net_spin_moment_mu_B": 0, "atoms": [{"atom": "O140", "bonds_angstrom": {"Si165": 1.584, "Si149": 1.814}, "bond_angles_degrees": [138.7], "iao_charge": -0.94, "iao_charge_in_the_clean_stack": -0.85}], "new_bonds_angstrom": {"O140–Si149": 1.81}, "largest_move_of_a_host_atom_angstrom": {"within 5 Å": 1.25, "beyond": 0.64}, "included_correction_for_periodic_images_eV": 0.16}], "passivated_in_HSE06": [{"charge": "0", "net_spin_moment_mu_B": 0, "atoms": [{"atom": "O259", "bonds_angstrom": {"H260": 0.969, "O140": 1.439}, "bond_angles_degrees": [102.0], "iao_charge": -0.38}, {"atom": "H260", "bonds_angstrom": {"O259": 0.969}, "iao_charge": 0.4}, {"atom": "O140", "bonds_angstrom": {"O259": 1.439, "Si165": 1.645}, "bond_angles_degrees": [100.1], "iao_charge": -0.5, "iao_charge_in_the_clean_stack": -0.85}], "new_bonds_angstrom": {"O140–O259": 1.44, "O259–H260": 0.97}, "largest_move_of_a_host_atom_angstrom": {"within 5 Å": 0.24, "beyond": 0.06}, "localised_orbitals": [{"eV": -2.88, "spin": "both", "filling": 1.0, "share_on_the_near_atoms": 0.7, "largest_shares": {"O259": 0.37, "O140": 0.21}}], "included_correction_for_periodic_images_eV": 0.0, "near_atoms_angstrom": {"O259": [-0.3, 0.41, -0.08], "H260": [0.28, 0.17, -0.82], "O140": [0.02, -0.59, 0.9], "Si165": [-1.27, -1.59, 0.74], "O225": [-1.38, -2.16, -0.76], "H139": [0.4, 2.7, -0.4], "O251": [1.98, -1.8, -0.88], "O243": [-2.64, -0.85, 1.12], "O241": [2.44, 1.69, 0.75], "O183": [1.32, -0.04, -2.78], "O200": [-0.98, -2.83, 1.71], "Si138": [1.73, 2.99, 0.11], "Si131": [2.41, -1.17, -2.32], "O252": [3.27, -0.73, 1.22], "Si149": [2.92, -2.09, 0.42], "O197": [-2.57, -0.63, -2.57], "O193": [2.23, -3.2, 1.37], "Si122": [1.09, 0.89, -4.14], "O182": [0.58, 2.36, -3.64], "O212": [-0.62, -1.81, 4.09], "Si142": [-0.68, -3.18, 3.25]}}], "hydrogen's_vibrations_in_r²SCAN": {"charge": "0", "stretches_with_only_that_bond's_atoms_moving_per_cm": [{"bond": "O259–H260", "length_angstrom": 0.973, "with_H": {"harmonic": 3647, "anharmonic_fundamental": 3465}, "with_D": {"harmonic": 2655, "anharmonic_fundamental": 2558}}]}, "higher_forms_with_the_passivant": {"charge 0": {"r²SCAN": [{"eV_higher": 0.1, "net_spin_moment_mu_B": 0, "new_bonds_angstrom": {"O140–O259": 1.47, "O259–H260": 0.97}}]}}, "run_times": ["r²SCAN relaxation in our DFT code, 10 runs (257 to 259 atoms): 63 to 459 s each on 16 vCPUs (AMD EPYC, Intel Xeon).", "search of the defect's forms with the learned potential PET-MAD, 3 runs (257 to 259 atoms): 249 to 707 s each on 16 vCPUs (AMD EPYC).", "r²SCAN single point with a search for lower states in our DFT code, 3 runs (257 to 259 atoms): 119 to 252 s each on 16 vCPUs (AMD EPYC, Intel Xeon 6975P-C).", "r²SCAN rough single points on the proposed forms in our DFT code, 4 runs (257 to 259 atoms): 21 to 236 s each on 16 vCPUs (AMD EPYC, Intel Xeon).", "HSE06 relaxation in our DFT code, 5 runs (257 to 258 atoms): 20 to 125 s each on one H100.", "HSE06 single point with a search for lower states in our DFT code, 2 runs (257 to 258 atoms): 33 to 34 s each on one H200.", "HSE06 relaxation in our DFT code, 3 runs (257 atoms): 16 to 136 s each on one H200.", "HSE06 single point with a search for lower states in our DFT code (257 atoms): 68 s on one H100.", "HISS single point with a search for lower states in our DFT code (257 atoms): 69 s on one H100.", "HISS single point with a search for lower states in our DFT code, 2 runs (257 to 258 atoms): 53 to 60 s each on one H200.", "TASK single point with a search for lower states in our DFT code (257 atoms): 35 s on one H100.", "TASK single point with a search for lower states in our DFT code (258 atoms): 103 s on 16 vCPUs (AMD EPYC).", "TASK single point with a search for lower states in our DFT code (257 atoms): 11 s on one H200.", "r²SCAN relaxation in our DFT code (258 atoms): 17 s on one H200.", "relaxations with a learned potential, and not DFT, 2 runs (259 atoms): 7 to 15 s each on one shared H100.", "HSE06 relaxation in our DFT code (259 atoms): 525 s on 16 vCPUs (AMD EPYC).", "HSE06 single point with a search for lower states in our DFT code (259 atoms): 730 s on 32 vCPUs (AMD EPYC).", "HISS single point with a search for lower states in our DFT code (259 atoms): 534 s on 32 vCPUs (AMD EPYC).", "r²SCAN displacements of hydrogen in our DFT code (259 atoms): 327 s on 16 vCPUs (AMD EPYC)."]}